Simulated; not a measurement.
{"fragment": "CH2CHCH2", "formula": "C3H5", "covered_by": "Si*, 18 in the cell, or 15.4 a nm²", "face": "CoSi(100)", "about": "Part of a network of reactions for the thermal atomic layer deposition of CoSi on itself. The slab was cut from the crystal at rev-vdW-DF2's lattice (a = 4.419 Å), and is 7.5 Å thick, with its lowest 50% of atoms held and Co and Si outermost. In rev-vdW-DF2 it had the lowest surface energy, by only 1 to 3%, of 29 endings of 6 low-index faces that aren't polar, each in its smallest cell, at chemical potentials midway between those of the film's equilibria with its two neighbouring solids. In rev-vdW-DF2's tests of this slab with Cl, CO and an adatom, a finer k-mesh than the energies' moved an energy of adsorption by up to 0.008 eV (0.5%), a wider cell (where the site was the same) by 0.005 eV (0.3%), and more held layers by 0.01 eV (0.7%), where the percentages are of those energies' mean size. The clean slab has no moment in rev-vdW-DF2, but r²SCAN+rVV10 has a magnetic state that is 20 meV an atom lower, which isn't used.", "method": "Plane-wave PAW DFT in our DFT code. rev-vdW-DF2 made the structures and vibrations, from starts that learned potentials proposed, and r²SCAN+rVV10, optB88-vdW and RPBE are single points on those structures. optB88-vdW is close kin to rev-vdW-DF2, so their agreement shows little. RPBE has no dispersion, so it binds large fragments too weakly, to the slab and to each other. A star marks what is adsorbed. Energies are electronic, with no zero-point energy unless they say so. PET-MAD ran with D3 dispersion. The slab is Co48Si48, with its lowest 48 atoms held, in a cell of 1.17 nm² by 25 Å, with a dipole correction. Its k-mesh is 2×2 shifted for structures and 3×3 for energies, which are extrapolated from a Gaussian smearing of 0.2 eV. Each energy had a search for lower electronic states. rev-vdW-DF2's also tested for a magnet, and the other methods have spin only where it found one. In a bond or a structure the slab's atoms are marked (s) and the layer's (l), and z is from the slab's highest atom under the layer alone. Atoms count as bonded within 1.22 times the sum of their covalent radii plus 0.1 Å, and hollows of different stacking aren't told apart. Wavenumbers are with the slab held still, so by the reduced mass the stretch of a bond to one of its atoms is too low, by up to about half where that atom is much the lighter. The layer is held still too, so the stretch of a heavy atom's bond to one of its light atoms can be several times too low. The layer serves as the surface. Its atoms stay near their places in the lowest arrangement found in which all touch the slab, and none of the slab's moves by over about 1.8 Å. Each energy is taken against that layer alone. Whatever the equation names is added to the whole layer. Whether such a layer would form, or last at a process's temperature, isn't tested here.", "the_layer_alone_in_rev-vdW-DF2": {"copies_by_their_bonds": {"Si to 1 Co and 1 Si": 10, "Si to 1 Co and 2 Si": 2, "Si to 2 Co and 2 Si": 2, "Si to 2 Co and 3 Si": 2, "Si to 2 Co and 1 Si": 1, "Si to 1 Co": 1}, "contacts_of_bonding_length_between_copies": {"Si–Si": 27}}, "known_errors": ["Against 9 binding energies of H, O and small molecules on Ru, Rh and Ir, derived from measurements, the mean absolute error was 0.33 eV (29% of the mean size) in rev-vdW-DF2, 0.49 (43%) in r²SCAN+rVV10, 0.33 (29%) in optB88-vdW and 0.29 (25%) in RPBE. In rev-vdW-DF2, all of them were too strong. RPBE's error is mostly that of NH₃ and two alkanes, which it binds too weakly or not at all. In rev-vdW-DF2, 7 differences between them of over 0.2 eV (0.61 on average) were 25% off, and 100% had the right sign. So rev-vdW-DF2 missed our pass mark (0.2 eV and 25%, with differences under 50% off and 85% right in sign). Trends between faces are barely tested. No measured case had a halogen, a precursor or a large ligand, or was on Mo or a compound.", "That check is of clean faces. Among spectators only two values were checked, water's binding among O on Ru and CO's barrier to burning among O on Rh (with 0.44 of a layer, against the measured 0.5), and the mean absolute error was 0.18 eV (20% of the mean size) in rev-vdW-DF2, 0.33 (37%) in r²SCAN+rVV10, 0.18 (21%) in optB88-vdW and 0.27 (30%) in RPBE. These are too few for a pass.", "A lower arrangement may exist. A fragment that is no step's reactant has seldom had such a start.", "Of 161 random states and tops on covered faces, a search twice as long from another seed found one lower by over 0.1 eV for 29 (18%), by 1.12 eV at most, and only a higher one for 25. It found one for 1 of the 2 that had none.", "In 14 random cases with no spin in the narrower cells, VASP's r²SCAN+rVV10 gave the saddles' heights over their two ends within 0.008 eV of this program's on average (1.0% of their mean size), and 0.04 eV at worst."], "search": "The learned potential PET-MAD relaxed 112 starts, and then 64 changes to the lowest. Another learned potential relaxed the lowest again, with more starts. DFT relaxed 3 of the proposed structures.", "reaction": "3 CH4(g) → CH2CHCH2* + 3.5 H2(g)", "its_energy_eV": {"covered": {"rev-vdW-DF2": 1.47, "r²SCAN+rVV10": 1.62, "optB88-vdW": 1.38, "RPBE": 2.63, "range": "1.25 eV, 70% of their mean size (0.24 eV without RPBE)", "signs": "agree"}, "clean": {"rev-vdW-DF2": 1.83, "r²SCAN+rVV10": 2.02, "optB88-vdW": 1.83, "RPBE": 2.9}}, "rise_from_the_clean_face_eV": {"rev-vdW-DF2": -0.36, "r²SCAN+rVV10": -0.4, "optB88-vdW": -0.45, "RPBE": -0.27, "range": "0.18 eV, 49% of their mean size (0.09 eV without RPBE)", "signs": "agree"}, "in_rev-vdW-DF2": {"bonded": "C to 1 Si (×3)", "bonded_on_the_clean_face": "C to 1 Si; C to 1 Co (×2)", "bonds_to_the_slab_Å": {"C1–Si(l)": [1.91], "C4–Si(l)": [1.94], "C6–Si(l)": [1.95]}, "own_bonds_Å": {"C1–H2": 1.11, "C1–H3": 1.1, "C1–C4": 1.53, "C4–H5": 1.1, "C4–C6": 1.55, "C6–H7": 1.1, "C6–H8": 1.11}, "bader_charge_e": -1.78, "bader_charges_e": {"C1": -0.65, "H2": 0.01, "H3": 0.01, "C4": -0.57, "H5": 0.01, "C6": -0.61, "H7": 0.02, "H8": 0.02}, "work_function_eV": {"the_layer_alone": 4.58, "with_it": 4.2}, "structure_Å": "C1 0.00 0.00 3.64; H2 -0.70 -0.41 4.39; H3 1.01 -0.37 3.90; C4 -0.01 1.53 3.62; H5 0.55 1.94 4.47; C6 -1.44 2.13 3.67; H7 -1.39 3.13 4.14; H8 -2.09 1.51 4.32; Si(l) -0.48 -0.65 1.91; Si(l) 0.84 2.10 1.97; Si(l) -2.50 2.48 2.07"}, "doubts": ["Some of these results are doubtful; see the notes after them."], "notes_on_the_results": {"doubts": ["CH2CHCH2* moves distant atoms of the slab or the layer by up to 1.03 Å, so its energy may include a change of the face itself."]}, "run_times": ["a search for a fragment's layers with the learned potential PET-MAD (120 atoms): 4,148 s on 16 vCPUs (AMD EPYC).", "anneals by molecular dynamics, and relaxations with a learned potential, and not DFT (114 atoms): 152 s on one shared H100.", "relaxations with a learned potential, and not DFT, 2 runs (114 to 122 atoms): 2 to 27 s each on one shared H100.", "rev-vdW-DF2 relaxation of a slab in our DFT code, 8 runs (114 to 122 atoms): 80 to 335 s each on 16 vCPUs (AMD EPYC, Intel Xeon).", "rev-vdW-DF2 single point on a slab in our DFT code, with a search for lower electronic states, 4 runs (114 to 122 atoms): 40 to 974 s each on 16 vCPUs (AMD EPYC, Intel Xeon).", "a search for a fragment's poses with the learned potential PET-MAD (122 atoms): 1,009 s on 16 vCPUs (Intel Xeon).", "r²SCAN+rVV10 single point on a slab in our DFT code, with a search for lower electronic states, 2 runs (114 to 122 atoms): 251 to 379 s each on 16 vCPUs (Intel Xeon).", "optB88-vdW single point on a slab in our DFT code, with a search for lower electronic states, 2 runs (114 to 122 atoms): 82 to 145 s each on 16 vCPUs (AMD EPYC, Intel Xeon).", "RPBE single point on a slab in our DFT code, with a search for lower electronic states, 2 runs (114 to 122 atoms): 58 to 122 s each on 16 vCPUs (AMD EPYC, Intel Xeon).", "rev-vdW-DF2 force constants of an adsorbate by finite differences in our DFT code, 2 runs (122 atoms): 606 to 647 s each on 16 vCPUs (AMD EPYC, Intel Xeon)."]}